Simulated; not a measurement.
{"formula": "CsTiBr3", "space_group": "C2/m", "property": "refractive index and optical absorption", "method": {"name": "r²SCAN+U+rVV10 by independent particles, moved to HSE06's gap, without excitons, local fields, phonons or spin–orbit coupling", "program": "dft", "known_error": "We have no test on magnets, and in our tests on 54 other crystals with direct gaps over 1.2 eV, it missed the refractive index measured below the gap by 3% on average."}, "notes": ["Those differ slightly, which adds to the error of any difference between the runs, and can by itself fail a check.", "In a magnet one shift for all transitions is crude, and those within an ion's own shell, which colour many such crystals, are missing.", "HSE06 can hold up moments and open a false gap in a compound that is really a metal, as many with one d electron or a mixed valence are.", "The onsets share the error of HSE06's gap. In our tests on 44 magnetic insulators of 3d metals, HSE06 missed the measured gap, mostly an edge of absorption, by 0.7 eV on average, and was usually too wide.", "The remaining notes are on the crystal's structure and ground state.", "The crystal's structure is within 0.1 Å of space group P6_3/mmc.", "In our tests on five chlorides and bromides, the gap in r²SCAN with a U was up to 1.5 eV too narrow.", "r²SCAN+U+rVV10 can choose the wrong magnetic order, or give one to a crystal that really has none.", "With a U, an order of the d orbitals can distort a crystal far more than it really does."], "caution": "The crystal's structure or ground state is in some doubt; see the notes after the results.", "structure": {"cell": {"a": 13.143, "b": 7.563, "c": 6.491, "beta": 90.43}, "sites": [["Cs", "4i", 0.3331, 0, 0.2499], ["Ti", "2a", 0, 0, 0], ["Ti", "2c", 0, 0, 0.5], ["Br", "4i", 0.165, 0, 0.7528], ["Br", "8j", 0.0818, 0.2482, 0.2539]], "relaxed_in": "r²SCAN+U+rVV10 (U = 1.4 eV on Ti)", "starting_structure": "a measured one from the Crystallography Open Database"}, "values": {"refractive_index_at_long_wavelengths": 1.87, "electronic_permittivity": 3.5, "refractive_index_at_589_nm": 1.94, "refractive_index_at_589_nm_by_polarisation": {"nearly perpendicular to the bc plane": 1.88, "at 8° from b": 1.89, "at 3° from c": 2.06}, "birefringence_at_long_wavelengths": 0.091, "birefringence_at_589_nm": 0.179, "abbe_number": null, "onset_of_direct_absorption_at_1_per_μm_eV": 2.71, "onset_above_band_gap_eV": 0.33, "onset_of_direct_absorption_at_10_per_μm_eV": 2.76, "direct_absorption_at_589_nm_per_μm": 0, "efficiency_of_an_ideal_solar_cell_0.5_μm_thick_by_direct_absorption_percent": 8.2}, "ground_state": {"method": "r²SCAN+U+rVV10", "program": "dft", "energy_above_hull_meV_per_atom": 0, "magnetic_order": "antiferromagnetic", "kind_of_order_is_decided_in_this_method": false}, "notes_on_the_results": {"notes": ["Every transition is moved up by 0.49 eV, which makes the least direct gap 2.43 eV, as in HSE06. The band gap in HSE06 is 2.37 eV, and without phonons nothing is absorbed between the two.", "The transition across r²SCAN+U+rVV10's least direct gap is forbidden or nearly so: its Kane energy 2|p|²/m is under 0.01 eV. No transition at that point up to 3.0 eV higher has a mean Kane energy of 1 eV.", "Some polarisation reaches 1 per μm at 2.69 eV, and each has done so by 3.92 eV. But they don't all reach it at once until 4.28 eV.", "Up to 9 eV, the mean ε₂, smoothed, has peaks of 1.2 at 2.8 eV and 4.8 at 8.4 eV.", "The mean index rises by 0.1040 from 656 to 486 nm, for an Abbe number of 9.1, which doesn't count, since the crystal absorbs at or near those wavelengths.", "Sunlight (AM1.5G) offers 7.9 mA/cm² above the band gap of 2.37 eV, of which a film 500 nm thick on a mirror, with no reflection at its front, absorbs 4.3 by direct transitions. With only the radiative loss of a perfect absorber with that gap, a film's efficiency would be 8.2%.", "The remaining notes are on the crystal's structure and ground state.", "The crystal's relaxation began in space group P6_3/mmc with 10 atoms in the primitive cell, and didn't keep that symmetry.", "The magnetic order is undecided, since the lowest states are too close to rank with confidence.", "The gap depends on the order: in r²SCAN+U+rVV10 and on the same k-points, another state, with a net moment of 2.0 μB per formula unit, has a gap that is 0.12 eV narrower."]}, "run_times": {"this_property": ["HSE06 single point with band energies (20 atoms, 16 k-points, bands at 8 k-points, spin-polarised): 86 s on 32 vCPUs (AMD EPYC).", "PBEsol+U single point, 2 runs (20 atoms, 4 k-points, spin-polarised): 12 to 22 s each on 4 vCPUs (AMD EPYC).", "PBEsol+U search for the lowest filling of the orbitals (20 atoms, 4 k-points, spin-polarised, light settings): 56 s on 4 vCPUs (AMD EPYC).", "HSE06 single point with band energies (20 atoms, 16 k-points, bands at 8 k-points, spin-polarised): 16 min on 32 vCPUs (AMD EPYC).", "r²SCAN+U+rVV10 single point with independent-particle optics, 2 runs (20 atoms, 72 k-points, spin-polarised): 1.9 min (1 k-point for the optics, 59 empty bands) and 41 min (132 empty bands) on 16 vCPUs (AMD EPYC).", "Together these used 21 vCPU-hours."]}}